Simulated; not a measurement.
{"what": "Modifying a surface, as before an etch: added O, on bare Ge(111), with adatoms and rest atoms (2×2)", "coverage": "24 O atoms in the cell, which is 14.4 per nm², or 2 for each (1×1) cell of the unreconstructed face", "series": "The coverage changes, through 1, 3, 6, 12, 18, 24 and 36 in the cell.", "method": "Plane-wave PAW DFT in our DFT code, with a smooth cutoff centred on 570 eV, a Γ-centred 3×3 mesh, a dipole correction, and Gaussian smearing of 0.02 eV, extrapolated to zero. Slabs and gases were relaxed in r²SCAN+rVV10. RPBE, rev-vdW-DF2 and HSE06 are single points on the r²SCAN+rVV10 structures and lattice, and of those only rev-vdW-DF2 has dispersion. The cell keeps the untreated lattice, so a modified layer can be strained. Energies have no zero-point, thermal or spin–orbit terms, and none is a barrier. Each slab's energy had a search for lower electronic states, spin-polarised ones included (a lighter one in HSE06). Each gas is the lowest of a few shapes, in each functional's own lowest spin, which needn't be the measured ground state.", "starting_surface": "Ge₇₅H₁₂, over 166.3 Å². The slab was cut from the bulk crystal, with 3 bilayers, adatoms on T4 sites and an H-capped back. The lowest bilayer and its H are held. The (2×2) pattern is a model of the real face's larger c(2×8) reconstruction.", "search": "Basin hopping with short anneals, on the learned potentials PET-MAD-XS and PET-MAD-S (1.6), which have no spin, tried 20,518 structures, with the added atoms on the surface, in its bonds and beneath it. From the lowest, 200 more were tried on another learned potential. The lowest structures at a neighbouring coverage (after a further search) were also tried here, first on a learned potential. The structure shown was missed by this coverage's own search, and found by a further search from a neighbouring coverage's lowest. The surface's own atoms could move, but none was added or lost. A structure didn't count if a molecule had come off, if two like added atoms had bonded, if one lay among the held atoms, or if it stood over 6 Å above the starting top. DFT calculated 20 of them and relaxed 10, with PET-MAD-S choosing the optimiser's steps. The lowest in this cell needn't be the real surface's form, nor one that it can reach.", "known_errors": "This kind's check against measurements passed for structures, and missed for energies and levels. In r²SCAN+rVV10, 25 bond lengths of adatoms on metals, Si and Ge were off by a mean 1.3% (0.03 Å), and the commonest site was right in all 30 layers, though for I on Ni(100) the lowest structure was a rebuilt one, and not the measured overlayer. It overbound H, O, Cl and I on metals by a mean 12% of the bond to the free atom (0.41 eV in 14 cases, against a mark of 8%), and by 28% in the four with a halogen. On those 14, rev-vdW-DF2 erred by 12% and RPBE by 5%. They take the lowest calculated coverage, which can be below the measured one. In r²SCAN+rVV10, eight changes of a work function, ionisation energy or electron affinity were off by a mean 38% (0.51 eV, against a mark of 25%), and 11 of 12 measured signs were right. The largest error was 87% (2.6 eV), for O on diamond, where the search found a rebuilt layer that the real surface needn't have. No binding energy was checked on a semiconductor. Against nine measured enthalpies of reactions among main-group gases, the bare electronic energies were off by a mean 2% (0.16 eV) in r²SCAN+rVV10, 8% in RPBE, 5% in rev-vdW-DF2 and 2% in HSE06. Against four of tungsten's fluorides, which also lack spin–orbit coupling, r²SCAN+rVV10 overbound by a mean 7% (0.9 eV). Removal energies haven't been checked against measurements, and aren't etch rates. They can jump by several eV between coverages, with how well the hole heals. Of about 1,600 whose remaining atoms another calculation also reached, a fifth were over 10% lower with the rest in its lowest known form. RPBE's removal energies can be far below the others'. In one test each on Si, TiN and HfO₂, relaxing the slabs in RPBE at its own volume raised them by 1, 5 and 19% (up to 0.65 eV), which closed under a fifth of that difference. A second search, twice as hard and from another seed, ended over 0.05 eV a cell above or below the first in 3 of 78 plain overlayers, and in 33 of 76 rebuilt layers. Those 33 differed by a median 3% of the mean reaction energy (0.04 eV), and four by over 10%. On the same structures and one k-point, VASP differed from our DFT code by a mean 0.7% in both 173 reaction energies (0.01 eV) and 100 removal energies (0.03 eV). Lower structures can still have been missed. A rebuilt layer's shift of levels depends on the structure that its search ended in, which all the methods share. In 76 such layers a second search moved it by a mean 22% (0.24 eV) in r²SCAN+rVV10, and by up to 2 eV, with a change of sign. It moved 78 plain overlayers' shifts by a mean 4%, and seven of those by 0.05 to 0.5 eV.", "lowest_structure_in_r²SCAN+rVV10": "Back bonds broken in the cell: 32. Added atoms that lie beneath a neighbour: 12. Atoms other than H, N, O, S and halogens that lie over 1.2 Å from the starting places that they best match: 8 Ge (up to 6.0 Å; 6 lifted by over 1.5 Å, and at most 3.1). With so many moved, another matching of the atoms could give far fewer broken and new bonds. New bonds among the surface's own atoms: 2 Ge–Ge.", "reaction_energies_eV (negative is downhill)": [{"reaction": "1/2 O₂(g) → O(surface)", "mean_from_the_starting_surface": {"r²SCAN+rVV10": -2.73, "RPBE": -2.23, "rev-vdW-DF2": -2.59, "HSE06": -2.56}, "methods_on_its_sign": "they agree", "mean_from_18_to_24_in_the_cell": {"r²SCAN+rVV10": -2.67, "RPBE": -2.1, "rev-vdW-DF2": -2.48, "HSE06": -2.47}}, {"reaction": "O(g) → O(surface)", "mean_from_the_starting_surface": {"r²SCAN+rVV10": -5.56, "RPBE": -5.13, "rev-vdW-DF2": -5.67, "HSE06": -5.27}, "methods_on_its_sign": "they agree"}, {"reaction": "H₂O(g) → O(surface) + H₂(g)", "mean_from_the_starting_surface": {"r²SCAN+rVV10": -0.24, "RPBE": 0.13, "rev-vdW-DF2": -0.17, "HSE06": 0.06}, "methods_on_its_sign": "they disagree, though the two with dispersion agree"}], "taking_off_an_atom": {"about": "The energy to take one atom of the surface into the gas, alone or with ligands from within 5 Å. PET-MAD-S ranked up to 12 unlike atoms that have enough within that reach, mostly with only their own and the nearest others, and DFT relaxed what the easiest of those left behind. That had no further search, so each value is an upper bound on its reaction's energy in this cell. A lone atom was taken from a modified site. Bonds and moves are net changes, since a like atom can drop into the hole. Only these products were tried.", "from_this_surface": [{"leaves_as": "Ge(g)", "its_unpaired_electrons_in_r²SCAN+rVV10": 2, "energy_eV": {"r²SCAN+rVV10": 4.11, "RPBE": 3.73, "rev-vdW-DF2": 4.26, "HSE06": 3.82}, "methods_on_the_sign": "they agree", "bonds_cut": {"Ge–O": 2}, "net_bonds_gained_by_the_rest": {"Ge–O": 2, "Ge–Ge": -1}, "atoms_tried": 12, "largest_move_of_the_rest_Å": 2.0}, {"leaves_as": "GeO(g)", "its_unpaired_electrons_in_r²SCAN+rVV10": 0, "energy_eV": {"r²SCAN+rVV10": 2.3, "RPBE": 1.43, "rev-vdW-DF2": 1.97, "HSE06": 2.02}, "methods_on_the_sign": "they agree", "bonds_cut": {"Ge–O": 2}, "net_bonds_gained_by_the_rest": {"Ge–O": 1}, "its_ligands": "It had 1 of its 1 ligand already.", "atoms_tried": 12, "largest_move_of_the_rest_Å": 1.46}], "from_the_starting_surface": [{"leaves_as": "Ge(g)", "its_unpaired_electrons_in_r²SCAN+rVV10": 2, "energy_eV": {"r²SCAN+rVV10": 4.41, "RPBE": 3.93, "rev-vdW-DF2": 4.42, "HSE06": 4.14}, "methods_on_the_sign": "they agree", "bonds_cut": {"Ge–Ge": 4}, "atoms_tried": 5, "largest_move_of_the_rest_Å": 0.51}]}, "the_modified_layer": {"about": "All in r²SCAN+rVV10, as means over each group. For the surface's own atoms, two numbers are the values before and after the modification. Bonds are judged by distance. A back bond joins two of the starting surface's atoms, other than H and terminal groups, and counts as broken once it's 25% longer or another atom has gone into it. ICOHP (more negative for a stronger covalent bond, and not a bond energy) and the bond order ICOBI come from our DFT code's own, still provisional projection, and compare only between bonds of the same elements. Bader's charges are left out where their basins are in doubt. Löwdin's depend on the projection, and show only trends.", "added_atoms": [{"atoms": "10 O, bonded to 2 Ge", "height_over_those_Å": 0.55, "Bader_charge_e": -1.27, "Löwdin_charge_e": -0.73, "O–Ge": {"length_Å": 1.777, "range_Å": [1.73, 1.83], "ICOHP_eV": -7.47, "ICOBI": 0.79}}, {"atoms": "9 O, bonded to 2 Ge, with at least one of those over 0.6 Å above it", "height_over_those_Å": -0.07, "Bader_charge_e": -1.28, "Löwdin_charge_e": -0.74, "O–Ge": {"length_Å": 1.784, "range_Å": [1.72, 1.84], "ICOHP_eV": -7.28, "ICOBI": 0.8}}, {"atoms": "3 O, bonded to 3 Ge, with at least one of those over 0.6 Å above it", "height_over_those_Å": -0.12, "Bader_charge_e": -1.3, "Löwdin_charge_e": -0.71, "O–Ge": {"length_Å": 1.917, "range_Å": [1.79, 2.06], "ICOHP_eV": -5.27, "ICOBI": 0.57}}, {"atoms": "2 O, bonded to 3 Ge", "height_over_those_Å": 0.22, "Bader_charge_e": -1.29, "Löwdin_charge_e": -0.69, "O–Ge": {"length_Å": 1.918, "range_Å": [1.82, 1.99], "ICOHP_eV": -5.26, "ICOBI": 0.58}}], "lowest_and_highest_added_atom_over_the_starting_top_Å": [-2.82, 2.1], "mean_distance_to_the_nearest_like_added_atom_Å": {"O": 2.67}, "the_surface's_atoms": [{"atoms": "5 Ge, bonded to 1 O of the added atoms", "rise_Å": -0.01, "Bader_charge_e": [0.02, 0.65], "change_of_Löwdin_charge_e": 0.46, "back_bonds_an_atom": {"before": 3.8, "kept": 2.8, "broken": 1.0, "new": {"Ge": 0.2}}, "kept_back_bonds": {"to": "Ge", "length_Å": [2.488, 2.498], "ICOHP_eV": [-4.9, -4.88], "ICOBI": [0.862, 0.821]}}, {"atoms": "3 Ge, bonded to 2 O of the added atoms", "rise_Å": -0.2, "Bader_charge_e": [0.02, 1.13], "change_of_Löwdin_charge_e": 0.79, "back_bonds_an_atom": {"before": 4.0, "kept": 2.0, "broken": 2.0}, "kept_back_bonds": {"to": "Ge", "length_Å": [2.502, 2.47], "ICOHP_eV": [-4.84, -5.17], "ICOBI": [0.842, 0.834]}}, {"atoms": "3 lifted Ge, bonded to 2 O of the added atoms", "rise_Å": 2.37, "Bader_charge_e": [0.07, 1.28], "change_of_Löwdin_charge_e": 0.74, "back_bonds_an_atom": {"before": 4.0, "kept": 0.0, "broken": 4.0, "new": {"Ge": 0.3}}}, {"atoms": "6 Ge, bonded to 3 O of the added atoms", "rise_Å": 0.22, "Bader_charge_e": [-0.06, 1.76], "change_of_Löwdin_charge_e": 1.18, "back_bonds_an_atom": {"before": 4.3, "kept": 1.0, "broken": 3.3}, "kept_back_bonds": {"to": "Ge", "length_Å": [2.485, 2.461], "ICOHP_eV": [-4.82, -5.25], "ICOBI": [0.811, 0.801]}}, {"atoms": "3 lifted Ge, bonded to 3 O of the added atoms", "rise_Å": 2.29, "Bader_charge_e": [-0.04, 1.54], "change_of_Löwdin_charge_e": 0.97, "back_bonds_an_atom": {"before": 4.0, "kept": 0.0, "broken": 4.0, "new": {"Ge": 0.3}}}, {"atoms": "1 Ge, bonded to 4 O of the added atoms", "rise_Å": 1.09, "Bader_charge_e": [-0.06, 2.51], "change_of_Löwdin_charge_e": 1.56, "back_bonds_an_atom": {"before": 4.0, "kept": 0.0, "broken": 4.0}}, {"atoms": "1 Ge, bonded to 5 O of the added atoms", "rise_Å": 0.44, "Bader_charge_e": [0.1, 2.52], "change_of_Löwdin_charge_e": 1.66, "back_bonds_an_atom": {"before": 3.0, "kept": 0.0, "broken": 3.0}}], "broken_back_bonds_in_the_cell": 32}, "levels_eV": {"about": "The edges are the highest filled and lowest empty levels on the mesh, from the vacuum over the top face. The whole slab's are often states of its untreated back, so the upper half's take only levels with a third or more of their weight above about the starting slab's middle, and can jump by 1 eV or more as a level crosses that share. They are a thin slab's, which may be surface states, and aren't the bulk's ionisation energy or electron affinity.", "edges": {"r²SCAN+rVV10": {"before": {"whole_slab": [-4.66, -4.32], "upper_half": [-4.66, -4.32]}, "after": {"whole_slab": [-5.49, -4.5], "upper_half": [-5.66, -4.5]}}, "HSE06": {"before": {"whole_slab": [-4.73, -4.1], "upper_half": [-4.73, -4.1]}, "after": {"whole_slab": [-5.69, -4.33], "upper_half": [-5.86, -4.33]}}}, "rise_of_the_vacuum_level_over_the_held_atoms'_potential": {"r²SCAN+rVV10": 0.59, "RPBE": 0.56, "rev-vdW-DF2": 0.57, "HSE06": 0.71}}, "other_structures": {"others_that_r²SCAN+rVV10_relaxed_to_within_0.01_to_0.2_eV_a_cell": 0, "some_with_other_sites_or_bonds (which needn't be the next lowest)": [{"r²SCAN+rVV10_energy_above_this_one_eV_a_cell": 0.48, "added_atoms": "9 O bonded to 2 Ge; 9 O bonded to 2 Ge, with at least one of those over 0.6 Å above it; 6 O bonded to 3 Ge, with at least one of those over 0.6 Å above it. Broken bonds of the surface's own: 42. New ones: 12."}]}, "structure": {"about": "Relaxed in r²SCAN+rVV10, in Cartesian Å, and without its 36 deepest atoms.", "cell": [[13.856, 0.0, 0.0], [-6.928, 12.0, 0.0], [0.0, 0.0, 30.0]], "added": ["O 1.14 10.21 14.30", "O -4.53 10.27 13.91", "O -1.67 10.28 13.90", "O 3.10 11.96 13.59", "O -6.68 11.95 13.26", "O 3.92 0.53 13.03", "O 3.66 3.39 12.87", "O 9.89 2.43 12.69", "O -0.05 8.43 12.49", "O 1.73 2.15 12.11", "O 1.83 5.15 11.98", "O 5.44 2.53 11.52", "O 12.80 1.73 11.49", "O 5.21 10.00 11.31", "O 4.46 5.04 10.75", "O 7.76 8.93 10.75", "O 8.13 2.64 10.55", "O -0.81 4.33 10.50", "O 0.90 0.04 10.42", "O 7.07 5.04 10.42", "O 5.45 7.51 10.38", "O 3.54 1.27 10.25", "O 10.69 2.76 10.06", "O 2.22 4.14 9.38"], "others": ["Ge 2.96 10.24 14.25", "Ge 10.48 1.57 14.16", "Ge 7.54 10.28 13.87", "Ge 1.77 3.86 13.24", "Ge -0.09 10.11 13.09", "Ge -3.11 10.74 13.00", "Ge 5.32 4.24 12.40", "Ge 3.62 1.83 11.93", "Ge 0.44 0.92 11.86", "Ge 3.45 9.65 11.61", "Ge 10.07 5.98 11.52", "Ge 9.69 1.70 11.11", "Ge 0.15 11.47 11.00", "Ge -0.04 7.84 10.78", "Ge -3.25 9.92 10.72", "Ge 2.65 5.47 10.48", "Ge 6.48 1.75 10.26", "Ge 9.24 7.99 10.21", "Ge 2.45 11.47 10.20", "Ge -1.58 5.94 10.19", "Ge 6.14 9.13 10.10", "Ge 2.33 7.87 10.07", "Ge 8.75 4.44 10.04", "Ge -1.38 2.73 10.04", "Ge -4.37 11.83 9.78", "Ge -1.07 9.81 9.78", "Ge 5.71 5.91 9.73", "Ge 5.86 1.99 7.76", "Ge 2.34 11.97 7.75", "Ge 5.84 9.92 7.72", "Ge -1.21 6.03 7.71", "Ge -4.62 8.01 7.70", "Ge -1.13 2.06 7.67", "Ge 9.17 4.04 7.64", "Ge 2.29 8.00 7.63", "Ge 2.29 4.07 7.59", "Ge 2.32 0.00 7.43", "Ge -1.14 9.98 7.43", "Ge 5.74 5.98 7.35", "Ge 4.65 11.98 6.91", "Ge 8.13 1.98 6.83", "Ge 11.51 4.04 6.82", "Ge 1.15 2.04 6.81", "Ge 4.61 3.92 6.81", "Ge 1.09 6.04 6.80", "Ge 4.66 0.03 6.79", "Ge 1.20 10.02 6.78", "Ge 8.10 9.96 6.78", "Ge 4.58 8.03 6.77", "Ge -2.34 7.98 6.77", "Ge 8.11 6.04 6.76"]}, "run_times": ["r²SCAN+rVV10 relaxation of the starting surface in our DFT code, with other functionals' single points (87 atoms): 3,707 s on 16 vCPUs (Intel Xeon Platinum 8375C).", "r²SCAN+rVV10 relaxations of a gas in our DFT code, with other functionals' single points, 6 runs (1 to 3 atoms): 29 to 800 s each on 8 vCPUs (AMD EPYC).", "relaxations with the treatment undone, on the learned potential PET-MAD-S (1.6): 28 s on 16 vCPUs (AMD EPYC 9755).", "r²SCAN+rVV10 relaxations of the surfaces that products leave behind, in our DFT code, with other functionals' single points (86 atoms): 8,936 s on 32 vCPUs (AMD EPYC 9755).", "HSE06 single points in our DFT code, from r²SCAN+rVV10's states, 2 runs (87 to 110 atoms): 128 to 225 s each on one H100.", "basin hopping on the learned potentials PET-MAD-XS and PET-MAD-S (1.6), 3 runs (111 atoms): 1,721 to 3,316 s each on 16 vCPUs (AMD EPYC, Intel Xeon).", "random changes to structures, with no calculation: 5 s on 4 vCPUs (Intel Xeon).", "relaxations with a learned potential, and not DFT, 2 runs (111 atoms): 1 to 18 s each on one shared H100.", "r²SCAN+rVV10 relaxations of a coverage's candidates in our DFT code, with other functionals' single points, 2 runs (111 atoms): 2,051 to 5,431 s each on 32 vCPUs (AMD EPYC 9755, Intel Xeon 6975P-C).", "r²SCAN+rVV10 relaxations of the surfaces that products leave behind, in our DFT code, with other functionals' single points (110 atoms): 3,998 s on 60 vCPUs (AMD EPYC)."]}